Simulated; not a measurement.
{"formula": "C17H16N4", "space_group": "Pc", "property": "spin–orbit splittings at the band edges", "method": {"name": "r²SCAN with spin–orbit coupling", "program": "dft", "known_error": "In our tests on 11 semiconductors with no atom heavier than tellurium, r²SCAN's split-off energies were typically 5% under the measured ones (in Carrier and Wei, arXiv:cond-mat/0403409), while its gaps are usually too narrow, and its spin splittings have had only one test against measurement (Sakano et al., arXiv:1205.3005)."}, "notes": ["The bands, and so the gap, were made self-consistent with spin–orbit coupling, with no atom moved.", "Coordinates of k are in the reciprocal axes of the conventional cell."], "caution": "The crystal's structure or ground state is in some doubt; see the notes after the results.", "structure": {"cell": {"a": 6.778, "b": 14.115, "c": 8.426, "beta": 121.77}, "sites": [["C", "2a", 0, 0.0014, 0], ["C", "2a", 0.014, 0.3439, 0.5289], ["C", "2a", 0.0442, 0.1711, 0.535], ["C", "2a", 0.0626, 0.0917, 0.0668], ["C", "2a", 0.1309, 0.0785, 0.6055], ["C", "2a", 0.1912, 0.281, 0.223], ["C", "2a", 0.2149, 0.4132, 0.5944], ["C", "2a", 0.2158, 0.2645, 0.8289], ["C", "2a", 0.2625, 0.1082, 0.2451], ["C", "2a", 0.3204, 0.201, 0.3226], ["C", "2a", 0.3419, 0.061, 0.7764], ["C", "2a", 0.3519, 0.4261, 0.8057], ["C", "2a", 0.4035, 0.0293, 0.3441], ["C", "2a", 0.4243, 0.33, 0.903], ["C", "2a", 0.5118, 0.2153, 0.5037], ["C", "2a", 0.5613, 0.49, 0.8699], ["C", "2a", 0.8632, 0.1744, 0.3416], ["H", "2a", 0.0844, 0.2972, 0.8497], ["H", "2a", 0.1419, 0.4811, 0.5265], ["H", "2a", 0.2591, 0.196, 0.8972], ["H", "2a", 0.235, 0.4596, 0.8422], ["H", "2a", 0.3299, 0.3884, 0.5483], ["H", "2a", 0.4604, 0.1181, 0.8539], ["H", "2a", 0.4994, 0.3384, 0.0531], ["H", "2a", 0.5081, 0.4408, 0.302], ["H", "2a", 0.5576, 0.2977, 0.8844], ["H", "2a", 0.5645, 0.0406, 0.4763], ["H", "2a", 0.6545, 0.5002, 1.0211], ["H", "2a", 0.6834, 0.4579, 0.8379], ["H", "2a", 0.8432, 0.0089, 0.3648], ["H", "2a", 0.8898, 0.3707, 0.5638], ["H", "2a", 0.9248, 0.333, 0.3786], ["H", "2a", 0.955, 0.1506, 0.9837], ["N", "2a", 0.0829, 0.3471, 0.1407], ["N", "2a", 0.0998, 0.253, 0.6259], ["N", "2a", 0.6694, 0.2239, 0.6557], ["N", "2a", 0.7128, 0.1697, 0.1874]], "relaxed_in": "r²SCAN+rVV10", "starting_structure": "a measured one from the Crystallography Open Database"}, "values": {"r²SCAN_gap_without_the_coupling_eV": 1.33, "r²SCAN_gap_with_the_coupling_eV": 1.33, "valence_top_at": "zone-boundary point k = (0.5, 0.5, 0)", "conduction_bottom_at": "Γ", "valence_spin_splitting_meV": 0, "valence_spin_splitting_coefficient_α_eV_Å": "under 0.05", "conduction_spin_splitting_meV": 0, "conduction_spin_splitting_coefficient_α_eV_Å": "under 0.05"}, "ground_state": {"method": "r²SCAN+rVV10", "program": "dft", "energy_above_hull_meV_per_atom": 239, "magnetic_order": "none"}, "notes_on_the_results": {"notes": ["Without the coupling, neither edge is a threefold level that lies clear of the other bands, so no split-off energy is given.", "Spins at the valence edge: the band's two branches lie within 1 meV of each other. Near the zone-boundary point k = (0.5, 0.5, 0) they have no splitting that is linear in k, or one with a coefficient under 0.05 eV Å.", "Spins at the conduction edge: the band's two branches lie within 1 meV of each other. Near Γ they have no splitting that is linear in k, or one with a coefficient under 0.05 eV Å.", "The remaining notes are on the crystal's structure and ground state.", "In our tests on crystals of molecules, so narrow a gap in r²SCAN+rVV10 was typically 25 to 40% narrower than HSE06's, which may itself be too narrow."]}, "run_times": {"this_property": ["r²SCAN single point, 2 runs (74 atoms): 9 s (20 k-points) and 21 s (60 k-points) on 16 vCPUs (AMD EPYC).", "r²SCAN single point with band energies, 2 runs (74 atoms, 20 k-points): 34 s (bands at 45 k-points) and 96 s (bands at 81 k-points) on 16 vCPUs.", "r²SCAN+SOC single point with band energies (74 atoms, 20 k-points, with a search for the band edges over many further k-points): 1.9 min on 16 vCPUs (AMD EPYC).", "Together these used 72 vCPU-minutes."]}}